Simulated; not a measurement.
{"formula": "Ba8AgAs5", "space_group": "I-4", "property": "electric field gradients and quadrupole couplings", "method": {"name": "r²SCAN+rVV10", "program": "dft", "known_error": "In our tests on 74 crystals, 83 quadrupole couplings of various elements lay typically 10% from the measured ones, and within 25% four times in five, though small ones can be far off."}, "notes": ["The gradients are for atoms at rest. Vzz is the tensor's principal value of largest size. A coupling is the size of eQVzz/h, for the isotope's tabulated quadrupole moment Q (Stone, IAEA, INDC(NDS)-0833, 2021). A site's number counts its element's sites in the structure's order.", "The remaining notes are on the crystal's structure and ground state.", "The gap in r²SCAN+rVV10 is typically 20 to 30% too narrow, by our tests."], "caution": "Some of these results are doubtful; see the notes after them.", "values": {"sites": {"Ba1": {"Vzz_1e21_V_per_m2": 6.84, "asymmetry": 0.42, "isotope": "137Ba", "quadrupole_coupling_size_MHz": 39.0, "highest_NQR_line_MHz": 20.1}, "Ba2": {"Vzz_1e21_V_per_m2": 10.2, "asymmetry": 0.95, "isotope": "137Ba", "quadrupole_coupling_size_MHz": 58.5, "highest_NQR_line_MHz": 33.3}, "Ag": {"Vzz_1e21_V_per_m2": -0.117, "asymmetry": 0.0}, "As1": {"Vzz_1e21_V_per_m2": 4.69, "asymmetry": 0.0, "Vzz_axis": "along c", "isotope": "75As", "quadrupole_coupling_size_MHz": 35.3, "highest_NQR_line_MHz": 17.6}, "As2": {"Vzz_1e21_V_per_m2": 4.69, "asymmetry": 0.89, "Vzz_axis": "at 87° to its shortest bond (to Ba)", "isotope": "75As", "quadrupole_coupling_size_MHz": 35.3, "highest_NQR_line_MHz": 19.8}}}, "structure": {"cell": {"a": 9.985, "c": 9.905}, "sites": [["Ba", "8g", 0.0687, 0.1876, 0.3142], ["Ba", "8g", 0.0787, 0.3341, 0.9436], ["Ag", "2a", 0, 0, 0], ["As", "2c", 0, 0.5, 0.25], ["As", "8g", 0.1314, 0.254, 0.6269]], "relaxed_in": "r²SCAN+rVV10", "starting_structure": "a guess, made by putting other elements into another crystal's structure, and relaxing or resizing it with learned potentials"}, "ground_state": {"method": "r²SCAN+rVV10", "program": "dft", "energy_above_hull_meV_per_atom": 0, "magnetic_order": "none"}, "notes_on_the_results": {"notes": ["By Löwdin's projections, As1's p orbital along the axis of Vzz holds 1.31 electrons, and the two across it 1.35 each on average; As2's p orbital along the axis of Vzz holds 1.32 electrons, and the two across it 1.34 each on average. These counts move charge from anions to cations, so they compare only between sites with like neighbours, and to about 0.03 electron. In our tests an imbalance of under 0.2 electron followed the gradient poorly.", "Where the asymmetry is near 1, Vzz's sign and axis say little."]}, "run_times": {"this_property": ["r²SCAN+rVV10 single point with electric field gradients (14 atoms, 96 k-points): 14 s on 16 vCPUs (AMD EPYC).", "r²SCAN+rVV10 single point (14 atoms, 96 k-points): 30 s on 16 vCPUs (AMD EPYC).", "Together these used 12 vCPU-minutes."]}}